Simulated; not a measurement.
{"formula": "LaB3O6", "space_group": "C2/c", "property": "point defect", "of": {"defect": "O vacancy", "site": ["O", "8f", 0.1062, 0.1142, 0.7163]}, "method": {"name": "DD-RSH-CAM supercell at one k-point, with the atoms held where r²SCAN left them after a search in PBEsol, and corrected for its size", "program": "VASP 6.6.1, with our DFT code for the band gap and the permittivities, and pydefect 0.10.1 for the correction", "known_error": "Seven anion vacancies' levels were 0.2 eV from measured ones on average."}, "notes": ["In our tests on nine oxides of Zn, Cd or main-group metals, DD-RSH-CAM's gap was always wider than the measured one, by 0.7 eV on average. So this gap may be too wide, and levels may lie nearer one edge or both than is given.", "The remaining notes are on the crystal's structure and ground state.", "The gap in r²SCAN is typically 20 to 30% too narrow, by our tests."], "caution": "Some of these results are doubtful; see the notes after them.", "structure": {"cell": {"a": 9.943, "b": 8.177, "c": 6.515, "beta": 127.09}, "sites": [["La", "4e", 0, 0.1994, 0.25], ["B", "4e", 0, 0.7784, 0.25], ["B", "8f", 0.2264, 0.4304, 0.08], ["O", "8f", 0.1029, 0.3123, 0.9893], ["O", "8f", 0.1062, 0.1142, 0.7163], ["O", "8f", 0.2012, 0.4162, 0.4957]], "relaxed_in": "r²SCAN", "starting_structure": "a measured one from the Crystallography Open Database"}, "values": {"host_band_gap_eV": 9.63, "stable_charges": [2, 0], "further_charges_may_be_stable": true, "transition_levels": [{"charges": "+2/0", "above_valence_band_eV": 5.5, "below_conduction_band_eV": 4.13}]}, "ground_state": {"method": "r²SCAN", "program": "our DFT code", "energy_above_hull_meV_per_atom": 7, "magnetic_order": "none"}, "notes_on_the_results": {"notes": ["Charges from +2 to 0 were calculated, in a supercell of 80 atoms whose images lie 9.9 Å apart. There, at one mean-value k-point, away from Γ, VASP relaxed ten defect structures with PBEsol, and then, with r²SCAN, the best at each charge that the defect held. A relaxation stops, often at its first step in the second functional, once it is predicted to gain under 4 meV more in the first or 8 meV in the second, and that gain is counted. One that runs out of steps may have up to 50 meV left. The size correction (after Kumagai and Oba) uses a static permittivity of 8.1 to 9.5 by axis. Of three sites it is on the one that is lowest at a charge of +2, by 0.11 and 0.68 eV in PBEsol. Its other charges were started only there, and on another site its levels may differ.", "VASP then ran DD-RSH-CAM on three of the defect's structures and on the perfect cell, with the atoms held. Those are the states that were stable in r²SCAN or might become so, and the hybrid hasn't tested any other charge. The valence-band top is the perfect cell's highest level, moved by r²SCAN's step from its k-point to the true top, and the gap of 9.6 eV is DD-RSH-CAM's by our DFT code. DD-RSH-CAM's share of exact exchange falls from 100% at short range to 32% at long range, which is the inverse of the crystal's electronic permittivity, and is half way between at 0.3 Å.", "As the Fermi level rises through the gap, the defect's charge goes from +2 to 0. (+2/0) lies 5.50 eV above the valence-band top and 4.13 eV below the conduction-band bottom. It takes more than one electron at once (negative U), and there the charge +1 lies 0.64 eV higher. No negative state was found to be stable in the gap.", "Counting from the valence-band top, the study from r²SCAN's energies, in HSE06's gap of 7.4 eV, has (+2/0) at 3.85 eV. That puts (+2/0) 3.54 eV below HSE06's conduction-band bottom.", "At a charge of +2, its 2 nearest B (at first 1.41 to 1.49 Å away) move about 0.45 Å outwards. At a charge of 0, its 2 nearest B (at first 1.41 to 1.49 Å away) move about 0.25 Å inwards.", "At a charge of 0, DD-RSH-CAM leaves a force of 0.8 eV/Å, net of any in the perfect cell, on an atom, so that state might gain up to some tenths of an eV by relaxing.", "Much of the conduction-band bottom lies on La, whose 4f levels r²SCAN misplaces, so the defect's levels are less sure than usual. No run was made at a negative charge, since the search stops where PBEsol shows no level of the defect's own for more electrons, so such a state isn't ruled out.", "Another form of this crystal is 5 meV per atom lower, so this one may be unstable to a distortion that this supercell can't hold."]}, "run_times": {"this_property": ["Our DFT code, r²SCAN DFPT permittivity and Born charges with their ground state (20 atoms, 48 k-points, further k-points of its own for the field's response): 9 s on 16 vCPUs (AMD EPYC).", "Our DFT code, RPA@r²SCAN dielectric matrix at one q-point with its ground state (20 atoms, 3 k-points, 881 empty bands, 150 eV screening cutoff): 17 s on 16 vCPUs (AMD EPYC).", "Our DFT code, DD-RSH-CAM single point (20 atoms, 3×3×3 k-mesh): 39 s on 16 vCPUs (AMD EPYC).", "Our DFT code, DD-RSH-CAM's screened stand-in single point with band energies (20 atoms, 3×3×3 k-mesh, bands at 2 k-points): 55 s on 16 vCPUs (AMD EPYC).", "Our DFT code, r²SCAN single point (20 atoms, 48 k-points): 12 s on 4 vCPUs (AMD EPYC).", "Our DFT code, HSE06 single point with band energies (20 atoms, 3×3×3 k-mesh, bands at 2 k-points): 50 s on 16 vCPUs (AMD EPYC).", "Our DFT code, r²SCAN single point with band energies (20 atoms, 100 k-points, bands at 4 k-points): 13 s on 4 vCPUs (AMD EPYC).", "Our DFT code, r²SCAN DFPT Γ-point phonons, permittivity and Born charges with their ground state (20 atoms, 48 k-points, further k-points of its own for the field's response): 25 s on 16 vCPUs (AMD EPYC).", "pydefect, finite-size charge corrections, 10 runs: 2 to 3 s each on 4 vCPUs, summing to 25 s.", "Its runs, timed or not, include those on the perfect crystal, and the semilocal search for the defect's structures."]}}